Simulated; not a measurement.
{"formula": "SrZnAsH", "space_group": "P4/nmm", "property": "effective masses", "method": {"name": "r²SCAN without spin–orbit coupling or phonons, as the bare bands' conductivity masses, averaged over each edge's carriers at 300 K", "program": "The DFT code and BoltzTraP2 26.3.1", "known_error": "In our tests against HSE06 with spin–orbit coupling, r²SCAN's mean masses were 8% off for the electrons of 12 semiconductors and 13% off for the holes of nine, which were mostly too light."}, "notes": ["A carrier's mass is the harmonic mean over directions.", "The distance to the next band is the least at one k-point, among the states within 0.1 eV of the edge.", "Spin–orbit coupling splits a degenerate valence top, and can make the holes' density-of-states mass lighter."], "structure": {"origin_choice": 2, "cell": {"a": 4.105, "c": 8.965}, "sites": [["Sr", "2c", 0.25, 0.25, 0.3462], ["Zn", "2a", 0.75, 0.25, 0], ["As", "2c", 0.25, 0.25, 0.8287], ["H", "2b", 0.75, 0.25, 0.5]], "relaxed_in": "r²SCAN", "starting_structure": "a calculated one, made by putting other elements into a structure from the Materials Project or the Crystallography Open Database and relaxing it with the learned potential PET-OMat"}, "values": {"electron_mass_mₑ": 0.23, "electron_masses_by_direction_mₑ": {"in the ab plane": 0.17, "along c": 0.9}, "electron_density_of_states_mass_mₑ": 0.29, "effective_density_of_conduction_states_at_300_K_per_cm3": 3.9e+18, "conduction_bottom_at": "Z", "distance_to_the_next_conduction_band_eV": 0.93, "hole_mass_mₑ": 0.81, "hole_masses_by_direction_mₑ": {"in the ab plane": 0.54, "along c": 26}, "hole_density_of_states_mass_mₑ": 3.7, "effective_density_of_valence_states_at_300_K_per_cm3": 1.8e+20, "valence_top_at": "Z", "distance_to_the_next_valence_band_eV": 0.0}, "ground_state": {"method": "r²SCAN", "program": "dft", "energy_above_hull_meV_per_atom": 64, "magnetic_order": "none"}, "notes_on_the_results": {"notes": ["Two bands meet at the valence top, to within 5 meV.", "The remaining notes are on the crystal's structure and ground state.", "The crystal lies 64 meV per atom above another structure of this formula, one from Alexandria in space group P3m1.", "At its size, the gap in r²SCAN is typically 20 to 40% too narrow, by our tests, and can be under half the real one."]}, "run_times": {"this_property": ["r²SCAN single point with band energies, 3 runs (8 atoms, 64 k-points): from 7 s (bands at 1 k-point) to 15 s (bands at 127 k-points) on 4 vCPUs (Intel Xeon), summing to 32 s.", "r²SCAN single point with band energies, 4 runs (8 atoms, 64 k-points): from 6 s (bands at 252 k-points) to 8 s (bands at 320 k-points) on 16 vCPUs (Intel Xeon), summing to 29 s.", "BoltzTraP2, band interpolation and Boltzmann transport (8 atoms, 4 bands, 653 irreducible k-points): 29 s on 4 vCPUs (AMD EPYC).", "Together these used 12 vCPU-minutes."]}}